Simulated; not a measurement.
{"formula": "HfGeS", "space_group": "I4/mmm", "property": "electric field gradients and quadrupole couplings", "method": {"name": "r²SCAN", "program": "dft", "known_error": "In our tests on 74 crystals, 83 quadrupole couplings of various elements lay typically 10% from the measured ones, and within 25% four times in five, though small ones can be far off."}, "notes": ["The gradients are for atoms at rest. Vzz is the tensor's principal value of largest size. A coupling is the size of eQVzz/h, for the isotope's tabulated quadrupole moment Q (Stone, IAEA, INDC(NDS)-0833, 2021).", "Spin–orbit coupling is left out, which can move the gradients at and beside Hf. In our tests it moved some heavy elements' by next to nothing, and Bi's in Bi₂Se₃ by over half."], "caution": "Some of these results are doubtful; see the notes after them.", "structure": {"cell": {"a": 3.625, "c": 15.905}, "sites": [["Hf", "4e", 0, 0, 0.1383], ["Ge", "4c", 0, 0.5, 0], ["S", "4e", 0, 0, 0.309]], "relaxed_in": "r²SCAN", "starting_structure": "a calculated one from the Alexandria database"}, "values": {"sites": {"Hf": {"Vzz_1e21_V_per_m2": -4.78, "asymmetry": 0.0, "isotope": "177Hf", "quadrupole_coupling_size_MHz": 389, "highest_NQR_line_MHz": 83.5}, "Ge": {"Vzz_1e21_V_per_m2": -12.1, "asymmetry": 0.29, "isotope": "73Ge", "quadrupole_coupling_size_MHz": 57.4, "highest_NQR_line_MHz": 9.5}, "S": {"Vzz_1e21_V_per_m2": -2.17, "asymmetry": 0.0, "Vzz_axis": "along c (towards a neighbouring Hf)", "isotope": "33S", "quadrupole_coupling_size_MHz": 3.65, "highest_NQR_line_MHz": 1.82}}}, "ground_state": {"method": "r²SCAN", "program": "dft", "energy_above_hull_meV_per_atom": 80, "magnetic_order": "none"}, "notes_on_the_results": {"notes": ["By Löwdin's projections, S's p orbital along the axis of Vzz holds 1.56 electrons, and the two across it 1.53 each on average. These counts move charge from anions to cations, so they compare only between sites with like neighbours, and to about 0.03 electron. In our tests an imbalance of under 0.2 electron followed the gradient poorly.", "At Hf and Ge, a coarser mesh of k-points may change the gradient by up to a quarter, or by 0.04 × 10²¹ V/m² where it is small.", "The remaining notes are on the crystal's structure and ground state.", "The crystal lies 80 meV per atom above another structure of this formula, a measured one (COD 1538439) in space group P4/nmm."]}, "run_times": {"this_property": ["r²SCAN single point with electric field gradients (6 atoms, 3,888 k-points): 11 s on 16 vCPUs (Intel Xeon).", "r²SCAN single point with electric field gradients (6 atoms, 1,944 k-points): 33 s on 4 vCPUs (Intel Xeon).", "r²SCAN single point (6 atoms, 800 k-points): 24 s on 4 vCPUs (Intel Xeon).", "Together these used 6.7 vCPU-minutes."]}}